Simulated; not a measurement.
{"formula": "Ba2AgZnN", "space_group": "P2_1/m", "property": "relaxed structure and formation energy", "method": {"name": "r²SCAN+rVV10", "program": "dft"}, "notes": ["A learned potential took the relaxation's first steps, and DFT finished it. No distortion of lower symmetry was looked for, except any that an order of spins or orbitals brings, so the crystal may be unstable against one.", "The hull is built from a list of measured and predicted phases of these elements, in the same method. Most of those were relaxed by a learned potential and then loosely by DFT, which in a few left the potential's cell as it was.", "In our tests the cohesive energies of 22 transition metals missed by 0.4 eV per atom on average, and a compound carries its elements' errors in proportion.", "The states at the Fermi level are averaged over about 0.1 eV.", "A label such as Ba1 counts that element's sites, in the structure's order.", "The formation energy is relative to bcc Ba, fcc Ag, hcp Zn and N₂ molecules.", "Our list of phases has no other structure of this formula, so none was compared."], "caution": "Some of these results are doubtful; see the notes after them.", "values": {"formation_energy_eV_per_atom": -0.397, "energy_above_hull_meV_per_atom": 75, "cohesive_energy_eV_per_atom": 3.22, "band_gap_eV": 0.0, "states_at_fermi_level_per_eV_per_atom": 0.53, "unenhanced_sommerfeld_coefficient_mJ_per_K2_per_mol_of_atoms": 1.26, "density_g_per_cm3": 5.69, "volume_Å3_per_atom": 26.98, "magnetic_order": "ferromagnetic", "kind_of_order_is_decided_in_this_method": false, "net_moment_μB_per_formula_unit": 0.41, "dimensions_of_bonding": 3, "is_polar": false, "nearest_neighbours_Å": {"Zn–N": 1.93, "Ag–Zn": 2.58, "Ba–N": 2.63}, "neighbours": {"Ba1": "2 N at 2.83 Å (99° apart), 3 Zn (2 at 3.31 and 1 at 3.49 Å), 4 Ag (2 at 3.48, 1 at 3.73 and 1 at 3.76 Å) and 1 Ba at 3.76 Å", "Ba2": "3 N (1 at 2.63 and 2 at 2.90 Å), 2 Zn at 3.44 Å and 3 Ag (2 at 3.63 and 1 at 3.69 Å)", "Ag": "2 Zn at 2.58 Å (113° apart) and 7 Ba at 3.48 to 3.76 Å", "Zn": "1 N at 1.93 Å, 2 Ag at 2.58 Å and 5 Ba (2 at 3.31, 2 at 3.44 and 1 at 3.49 Å)", "N": "1 Zn at 1.93 Å and 5 Ba (1 at 2.63, 2 at 2.83 and 2 at 2.90 Å) [NZnBa₅ octahedron, uneven bonds, angles 82 to 99°]"}, "lowest_mixture_of_other_formulas": [{"formula": "BaAg2", "space_group": "Imma", "share_of_atoms": 0.3, "formation_energy_eV_per_atom": -0.259, "structure_is_from": "the Materials Project"}, {"formula": "Ba12N7", "space_group": "P2/m", "share_of_atoms": 0.267, "formation_energy_eV_per_atom": -0.672, "structure_is_from": "our own calculations"}, {"formula": "Ba2ZnN2", "space_group": "I4/mmm", "share_of_atoms": 0.254, "formation_energy_eV_per_atom": -0.662, "structure_is_from": "the Materials Project"}, {"formula": "BaZn5", "space_group": "Cmcm", "share_of_atoms": 0.179, "formation_energy_eV_per_atom": -0.259, "structure_is_from": "the Materials Project"}], "energy_above_that_mixture_meV_per_atom": 75}, "structure": {"cell": {"a": 7.396, "b": 4.312, "c": 8.981, "beta": 109.64}, "sites": [["Ba", "2e", 0.1836, 0.25, 0.3751], ["Ba", "2e", 0.2019, 0.25, 0.9613], ["Ag", "2e", 0.652, 0.25, 0.3033], ["Zn", "2e", 0.5508, 0.25, 0.7407], ["N", "2e", 0.8265, 0.25, 0.8316]], "relaxed_in": "r²SCAN+rVV10", "before_relaxation": {"source": "a calculated one from the Alexandria database", "space_group": "P2_1/m", "cell": {"a": 7.42, "b": 4.436, "c": 9.212, "beta": 109.22}, "sites": [["Ba", "2e", 0.1905, 0.25, 0.3774], ["Ba", "2e", 0.2017, 0.25, 0.9615], ["Ag", "2e", 0.6567, 0.25, 0.3014], ["Zn", "2e", 0.5482, 0.25, 0.7478], ["N", "2e", 0.8266, 0.25, 0.8297]]}}, "notes_on_the_results": {"notes": ["Through its 2 N, Ba1 shares an edge with 1 Ba, and corners with 6 Ba (Ba–N–Ba 95 to 174°). Through its 3 N, Ba2 shares edges with 3 Ba, and corners with 6 Ba (Ba–N–Ba 95 to 174°). That count leaves out Ag and Zn.", "The magnetic order is undecided, since no order with opposed spins was tried. DFT often gives a metal weak moments that the real one lacks, so this one's may not be real."], "on_the_method": {"known_error": "On compounds with a large volume per atom in our tests, it missed measured formation enthalpies by 0.06 eV per atom and volumes by 1.7% on average. Its competing phases and elements may have used any of our builds. Put on one zero, their energies agreed within 0.13 meV per atom in nine of ten, but about one magnetic run in fifty ended in another state."}}, "run_times": {"relaxation_and_ground_state": ["The learned potential PET-MAD, first guess at the structure, which DFT may not use (10 atoms): 12 s on 4 vCPUs (AMD EPYC).", "r²SCAN+rVV10 single point, 2 runs (10 atoms): 14 s (120 k-points, light settings) and 20 s (36 k-points, spin-polarised) on 4 vCPUs (AMD EPYC).", "r²SCAN+rVV10 single point, 3 runs (10 atoms, spin-polarised): from 10 s (120 k-points, light settings) to 27 s (336 k-points) on 16 vCPUs (AMD EPYC), summing to 48 s.", "r²SCAN+rVV10 relaxation, 2 runs (10 atoms, spin-polarised): 28 s (144 k-points, 6 steps) and 49 s (336 k-points, 5 steps) on 16 vCPUs.", "r²SCAN+rVV10 single point with band energies (10 atoms, 336 k-points, bands at 252 k-points, spin-polarised): 47 s on 16 vCPUs (AMD EPYC).", "Together these used 49 vCPU-minutes."]}}